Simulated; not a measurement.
{"material": "amorphous Si₀.₆Sc₀.₄O₁.₈ on GaN", "family": "amorphous insulators on GaN and silicon carbide", "design": {"channel": "GaN", "host": "Si", "guest": "Sc", "share": 0.4, "nitrogen": 0}, "what": "one periodic stack of amorphous Si₀.₆Sc₀.₄O₁.₈ and GaN(0001), with two interfaces", "formula": "Ga120Sc16H18N120O81Si24", "method": "Quenched from the melt with the learned potential PET-MAD, and partly relaxed in r²SCAN with the channel's inner planes held. The barriers use this stack's line-up, HSE06 edges for the channel, and dielectric-dependent PBE0 edges for the vibrating glass. The channel is two mirrored halves, whose backs are capped with hydrogen and face each other across a gap.", "check_against_measurements": {"summary": "Barriers for holes were compared with 18 photoemission values from three groups, mostly of simple oxides on GaN. A change of insulator within one group's values was 0.63 eV off, against 1.03 eV for predicting no change, but among the metal oxides alone it was hardly better than predicting no change. Barriers for electrons failed the same check (1.6 eV off, no better than no change), and oxynitrides, the interface's own dipole and the other properties are unchecked.", "properties": {"barrier for holes": {"bar": "missed, with an error in a change of 0.63 eV, where 0.5 was allowed and predicting no change gives 1.03", "least_change_taken_as_resolved": "0.65 eV"}}, "failed": {"barrier for electrons": "an error in a change of 1.63 eV, against a bar of 0.50 and 1.60 for predicting no change"}}, "known_limit": "Against 12 measured cases on GaN and SiC, ten of this method's conduction edges were within about 0.8 eV, as often high as low. MgO's was about 3 eV too low, and that of an oxide of Al and Ti 1.5 eV too high. So a change in the barrier for electrons between insulators was no better than predicting none.", "caveats": ["By our own rule, a cell is partly crystallised if its cations' strongest Bragg peak is over half a perfect crystal's. Glassy ones have 0.15 to 0.4 of it, and some lie between.", "The hybrid's gaps of these glasses can miss those of real films by about 2 eV either way. Silica's is 9.9 eV against a measured 8.9 (Afanas'ev and Stesmans, 2000), and MgO's barriers on GaN are 2.3 eV for holes and 0.1 for electrons, against a measured 1.2 and 2.8 (Supardan and colleagues, 2019)."], "against_photoemission": "This very pair wasn't compared. In the check's SiO₂ on GaN, the barrier for holes is within 0.1 eV of the median of 2 series of measurements (whose values span 1.2 eV). This design may miss by another amount.", "quench_ps": 13.8, "partly_crystallised": false, "strongest_bragg_peak_of_the_cations": 0.274, "barriers_ev": {"electrons": 3.268, "holes": 1.431}, "r2scan_gap_at_one_k_point_ev": 2.147, "largest_force_left_ev_angstrom": 0.042, "structure_from_learned_potential": {"lattice_angstrom": [[9.567, 5.524, 0.0], [-9.567, 5.524, 0.0], [0.0, 0.0, 45.222]], "sites_fractional": [["Ga", 0.0045, 0.5014, 0.6217], ["Ga", 0.1658, 0.8335, 0.6196], ["Ga", 0.9981, 0.0009, 0.6153], ["Ga", 0.1694, 0.3337, 0.62], ["Ga", 0.3363, 0.666, 0.6228], ["Ga", 0.3283, 0.163, 0.6189], ["Ga", 0.5029, 0.5061, 0.6214], ["Ga", 0.6688, 0.8352, 0.6194], ["Ga", 0.5007, 0.0061, 0.622], ["Ga", 0.6704, 0.3348, 0.6212], ["Ga", 0.8323, 0.6648, 0.6204], ["Ga", 0.8371, 0.168, 0.6193], ["N", 0.1715, 0.6698, 0.6074], ["N", 0.332, 0.9989, 0.6057], ["N", 0.1655, 0.1677, 0.6042], ["N", 0.3349, 0.5016, 0.6063], ["N", 0.5, 0.8366, 0.608], ["N", 0.499, 0.3342, 0.6081], ["N", 0.6685, 0.6686, 0.6058], ["N", 0.8328, 0.0016, 0.6042], ["N", 0.67, 0.1674, 0.6063], ["N", 0.8372, 0.5, 0.6066], ["N", 0.9986, 0.8318, 0.6055], ["N", 0.0024, 0.3349, 0.6061], ["Ga", 0.1677, 0.6668, 0.5637], ["Ga", 0.3334, 0.9995, 0.5629], ["Ga", 0.167, 0.1677, 0.5618], ["Ga", 0.3338, 0.5007, 0.5634], ["Ga", 0.4994, 0.8338, 0.564], ["Ga", 0.5003, 0.334, 0.5638], ["Ga", 0.667, 0.6668, 0.563], ["Ga", 0.8326, 0.0003, 0.5618], ["Ga", 0.6669, 0.1665, 0.5633], ["Ga", 0.8342, 0.4997, 0.5635], ["Ga", 0.9996, 0.832, 0.5625], ["Ga", 0.0004, 0.3337, 0.5632], ["N", 0.0, 0.5, 0.5489], ["N", 0.1667, 0.8333, 0.5489], ["N", 0.0, 0.0, 0.5489], ["N", 0.1667, 0.3333, 0.5489], ["N", 0.3333, 0.6667, 0.5489], ["N", 0.3333, 0.1667, 0.5489], ["N", 0.5, 0.5, 0.5489], ["N", 0.6667, 0.8333, 0.5489], ["N", 0.5, 0.0, 0.5489], ["N", 0.6667, 0.3333, 0.5489], ["N", 0.8333, 0.6667, 0.5489], ["N", 0.8333, 0.1667, 0.5489], ["Ga", 0.0, 0.5, 0.5056], ["Ga", 0.1667, 0.8333, 0.5056], ["Ga", 0.0, 0.0, 0.5056], ["Ga", 0.1667, 0.3333, 0.5056], ["Ga", 0.3333, 0.6667, 0.5056], ["Ga", 0.3333, 0.1667, 0.5056], ["Ga", 0.5, 0.5, 0.5056], ["Ga", 0.6667, 0.8333, 0.5056], ["Ga", 0.5, 0.0, 0.5056], ["Ga", 0.6667, 0.3333, 0.5056], ["Ga", 0.8333, 0.6667, 0.5056], ["Ga", 0.8333, 0.1667, 0.5056], ["N", 0.1667, 0.6667, 0.4914], ["N", 0.3333, 1.0, 0.4914], ["N", 0.1667, 0.1667, 0.4914], ["N", 0.3333, 0.5, 0.4914], ["N", 0.5, 0.8333, 0.4914], ["N", 0.5, 0.3333, 0.4914], ["N", 0.6667, 0.6667, 0.4914], ["N", 0.8333, 1.0, 0.4914], ["N", 0.6667, 0.1667, 0.4914], ["N", 0.8333, 0.5, 0.4914], ["N", 0.0, 0.8333, 0.4914], ["N", 1.0, 0.3333, 0.4914], ["Ga", 0.1667, 0.6667, 0.4481], ["Ga", 0.3333, 1.0, 0.4481], ["Ga", 0.1667, 0.1667, 0.4481], ["Ga", 0.3333, 0.5, 0.4481], ["Ga", 0.5, 0.8333, 0.4481], ["Ga", 0.5, 0.3333, 0.4481], ["Ga", 0.6667, 0.6667, 0.4481], ["Ga", 0.8333, 1.0, 0.4481], ["Ga", 0.6667, 0.1667, 0.4481], ["Ga", 0.8333, 0.5, 0.4481], ["Ga", 0.0, 0.8333, 0.4481], ["Ga", 1.0, 0.3333, 0.4481], ["N", 0.0, 0.5, 0.434], ["N", 0.1667, 0.8333, 0.434], ["N", 0.0, 0.0, 0.434], ["N", 0.1667, 0.3333, 0.434], ["N", 0.3333, 0.6667, 0.434], ["N", 0.3333, 0.1667, 0.434], ["N", 0.5, 0.5, 0.434], ["N", 0.6667, 0.8333, 0.434], ["N", 0.5, 0.0, 0.434], ["N", 0.6667, 0.3333, 0.434], ["N", 0.8333, 0.6667, 0.434], ["N", 0.8333, 0.1667, 0.434], ["Ga", 0.0, 0.5, 0.3907], ["Ga", 0.1667, 0.8333, 0.3907], ["Ga", 0.0, 0.0, 0.3907], ["Ga", 0.1667, 0.3333, 0.3907], ["Ga", 0.3333, 0.6667, 0.3907], ["Ga", 0.3333, 0.1667, 0.3907], ["Ga", 0.5, 0.5, 0.3907], ["Ga", 0.6667, 0.8333, 0.3907], ["Ga", 0.5, 0.0, 0.3907], ["Ga", 0.6667, 0.3333, 0.3907], ["Ga", 0.8333, 0.6667, 0.3907], ["Ga", 0.8333, 0.1667, 0.3907], ["N", 0.1667, 0.6667, 0.3766], ["N", 0.3333, 1.0, 0.3766], ["N", 0.1667, 0.1667, 0.3766], ["N", 0.3333, 0.5, 0.3766], ["N", 0.5, 0.8333, 0.3766], ["N", 0.5, 0.3333, 0.3766], ["N", 0.6667, 0.6667, 0.3766], ["N", 0.8333, 1.0, 0.3766], ["N", 0.6667, 0.1667, 0.3766], ["N", 0.8333, 0.5, 0.3766], ["N", 0.0, 0.8333, 0.3766], ["N", 1.0, 0.3333, 0.3766], ["H", 0.3333, 1.0, 0.354], ["H", 0.1667, 0.1667, 0.354], ["H", 0.3333, 0.5, 0.354], ["H", 0.5, 0.8333, 0.354], ["H", 0.6667, 0.6667, 0.354], ["H", 0.6667, 0.1667, 0.354], ["H", 0.8333, 0.5, 0.354], ["H", 0.0, 0.8333, 0.354], ["H", 1.0, 0.3333, 0.354], ["Ga", 0.9794, 0.4863, 0.9996], ["Ga", 0.1631, 0.8307, 0.9956], ["Ga", 0.0042, 0.0056, 0.0029], ["Ga", 0.1718, 0.3369, 0.9997], ["Ga", 0.3376, 0.6876, 0.0004], ["Ga", 0.3331, 0.1647, 0.0009], ["Ga", 0.4992, 0.5016, 0.0064], ["Ga", 0.6699, 0.835, 0.002], ["Ga", 0.4911, 0.9916, 0.9986], ["Ga", 0.6674, 0.32, 0.9959], ["Ga", 0.8373, 0.6664, 0.9987], ["Ga", 0.8299, 0.1582, 0.0021], ["N", 0.1542, 0.6584, 0.0116], ["N", 0.3269, 0.9955, 0.0133], ["N", 0.1745, 0.1738, 0.0161], ["N", 0.3352, 0.5118, 0.0127], ["N", 0.5083, 0.8363, 0.0171], ["N", 0.502, 0.3344, 0.0123], ["N", 0.6696, 0.666, 0.0134], ["N", 0.8355, 0.9987, 0.0163], ["N", 0.6627, 0.1579, 0.0143], ["N", 0.8225, 0.4962, 0.015], ["N", 0.0012, 0.8351, 0.0135], ["N", 0.0002, 0.3299, 0.0128], ["Ga", 0.164, 0.6659, 0.0562], ["Ga", 0.3322, 0.9983, 0.0567], ["Ga", 0.168, 0.1675, 0.0582], ["Ga", 0.3322, 0.5019, 0.0576], ["Ga", 0.5014, 0.8344, 0.0586], ["Ga", 0.5012, 0.3319, 0.0573], ["Ga", 0.6693, 0.6683, 0.0578], ["Ga", 0.8336, 0.0001, 0.0585], ["Ga", 0.6653, 0.1653, 0.0571], ["Ga", 0.8315, 0.4993, 0.0573], ["Ga", 0.0009, 0.8333, 0.0568], ["Ga", 0.0001, 0.3331, 0.057], ["N", 0.0, 0.5, 0.0716], ["N", 0.1667, 0.8333, 0.0716], ["N", 0.0, 0.0, 0.0716], ["N", 0.1667, 0.3333, 0.0716], ["N", 0.3333, 0.6667, 0.0716], ["N", 0.3333, 0.1667, 0.0716], ["N", 0.5, 0.5, 0.0716], ["N", 0.6667, 0.8333, 0.0716], ["N", 0.5, 0.0, 0.0716], ["N", 0.6667, 0.3333, 0.0716], ["N", 0.8333, 0.6667, 0.0716], ["N", 0.8333, 0.1667, 0.0716], ["Ga", 0.0, 0.5, 0.1149], ["Ga", 0.1667, 0.8333, 0.1149], ["Ga", 0.0, 0.0, 0.1149], ["Ga", 0.1667, 0.3333, 0.1149], ["Ga", 0.3333, 0.6667, 0.1149], ["Ga", 0.3333, 0.1667, 0.1149], ["Ga", 0.5, 0.5, 0.1149], ["Ga", 0.6667, 0.8333, 0.1149], ["Ga", 0.5, 0.0, 0.1149], ["Ga", 0.6667, 0.3333, 0.1149], ["Ga", 0.8333, 0.6667, 0.1149], ["Ga", 0.8333, 0.1667, 0.1149], ["N", 0.1667, 0.6667, 0.129], ["N", 0.3333, 1.0, 0.129], ["N", 0.1667, 0.1667, 0.129], ["N", 0.3333, 0.5, 0.129], ["N", 0.5, 0.8333, 0.129], ["N", 0.5, 0.3333, 0.129], ["N", 0.6667, 0.6667, 0.129], ["N", 0.8333, 1.0, 0.129], ["N", 0.6667, 0.1667, 0.129], ["N", 0.8333, 0.5, 0.129], ["N", 0.0, 0.8333, 0.129], ["N", 1.0, 0.3333, 0.129], ["Ga", 0.1667, 0.6667, 0.1723], ["Ga", 0.3333, 1.0, 0.1723], ["Ga", 0.1667, 0.1667, 0.1723], ["Ga", 0.3333, 0.5, 0.1723], ["Ga", 0.5, 0.8333, 0.1723], ["Ga", 0.5, 0.3333, 0.1723], ["Ga", 0.6667, 0.6667, 0.1723], ["Ga", 0.8333, 1.0, 0.1723], ["Ga", 0.6667, 0.1667, 0.1723], ["Ga", 0.8333, 0.5, 0.1723], ["Ga", 0.0, 0.8333, 0.1723], ["Ga", 1.0, 0.3333, 0.1723], ["N", 0.0, 0.5, 0.1864], ["N", 0.1667, 0.8333, 0.1864], ["N", 0.0, 0.0, 0.1864], ["N", 0.1667, 0.3333, 0.1864], ["N", 0.3333, 0.6667, 0.1864], ["N", 0.3333, 0.1667, 0.1864], ["N", 0.5, 0.5, 0.1864], ["N", 0.6667, 0.8333, 0.1864], ["N", 0.5, 0.0, 0.1864], ["N", 0.6667, 0.3333, 0.1864], ["N", 0.8333, 0.6667, 0.1864], ["N", 0.8333, 0.1667, 0.1864], ["Ga", 0.0, 0.5, 0.2297], ["Ga", 0.1667, 0.8333, 0.2297], ["Ga", 0.0, 0.0, 0.2297], ["Ga", 0.1667, 0.3333, 0.2297], ["Ga", 0.3333, 0.6667, 0.2297], ["Ga", 0.3333, 0.1667, 0.2297], ["Ga", 0.5, 0.5, 0.2297], ["Ga", 0.6667, 0.8333, 0.2297], ["Ga", 0.5, 0.0, 0.2297], ["Ga", 0.6667, 0.3333, 0.2297], ["Ga", 0.8333, 0.6667, 0.2297], ["Ga", 0.8333, 0.1667, 0.2297], ["N", 0.1667, 0.6667, 0.2439], ["N", 0.3333, 1.0, 0.2439], ["N", 0.1667, 0.1667, 0.2439], ["N", 0.3333, 0.5, 0.2439], ["N", 0.5, 0.8333, 0.2439], ["N", 0.5, 0.3333, 0.2439], ["N", 0.6667, 0.6667, 0.2439], ["N", 0.8333, 1.0, 0.2439], ["N", 0.6667, 0.1667, 0.2439], ["N", 0.8333, 0.5, 0.2439], ["N", 0.0, 0.8333, 0.2439], ["N", 1.0, 0.3333, 0.2439], ["H", 0.3333, 1.0, 0.2664], ["H", 0.1667, 0.1667, 0.2664], ["H", 0.3333, 0.5, 0.2664], ["H", 0.5, 0.8333, 0.2664], ["H", 0.6667, 0.6667, 0.2664], ["H", 0.6667, 0.1667, 0.2664], ["H", 0.8333, 0.5, 0.2664], ["H", 0.0, 0.8333, 0.2664], ["H", 1.0, 0.3333, 0.2664], ["O", 0.7383, 0.2493, 0.9135], ["O", 0.8297, 0.0155, 0.914], ["O", 0.0657, 0.9936, 0.8203], ["Si", 0.2115, 0.2812, 0.8052], ["Sc", 0.3985, 0.6358, 0.8071], ["Si", 0.5512, 0.4149, 0.8905], ["O", 0.0502, 0.504, 0.7809], ["O", 0.1019, 0.4842, 0.7192], ["Si", 0.0701, 0.9063, 0.7328], ["O", 0.0996, 0.2464, 0.7162], ["O", 0.954, 0.9257, 0.7519], ["O", 0.3161, 0.4385, 0.7929], ["Sc", 0.2719, 0.2637, 0.6936], ["Sc", 0.7793, 0.6164, 0.8068], ["O", 0.5021, 0.3118, 0.9197], ["O", 0.3169, 0.7618, 0.7161], ["O", 0.6758, 0.3222, 0.661], ["Si", 0.4569, 0.2385, 0.7357], ["O", 0.8682, 0.6604, 0.9593], ["O", 0.5089, 0.5332, 0.8981], ["O", 0.5867, 0.4781, 0.8168], ["O", 0.0205, 0.0706, 0.9655], ["O", 0.6982, 0.5837, 0.7147], ["O", 0.8344, 0.5497, 0.7657], ["Si", 0.1129, 0.4782, 0.9135], ["O", 0.9536, 0.5944, 0.827], ["O", 0.1813, 0.6087, 0.9351], ["Sc", 0.2134, 0.9872, 0.8011], ["Sc", 0.9111, 0.5699, 0.8734], ["Sc", 0.3043, 0.8863, 0.7525], ["O", 0.1766, 0.3215, 0.6603], ["O", 0.1352, 0.8411, 0.6613], ["O", 0.3275, 0.2261, 0.8118], ["Si", 0.9913, 0.7604, 0.9365], ["O", 0.2179, 0.3372, 0.9605], ["O", 0.8366, 0.3765, 0.9679], ["Si", 0.4877, 0.321, 0.8275], ["Si", 0.0873, 0.6252, 0.8048], ["Sc", 0.1633, 0.4536, 0.8521], ["O", 0.7133, 0.48, 0.8826], ["O", 0.0034, 0.6875, 0.9066], ["O", 0.1155, 0.147, 0.9133], ["Si", 0.9191, 0.9343, 0.8366], ["Si", 0.4339, 0.1686, 0.9385], ["Sc", 0.7611, 0.813, 0.7335], ["O", 0.4623, 0.1051, 0.7489], ["O", 0.9191, 0.8002, 0.7068], ["O", 0.7554, 0.9668, 0.7642], ["O", 0.9566, 0.9832, 0.8706], ["O", 0.1139, 0.2221, 0.776], ["O", 0.3798, 0.5644, 0.8518], ["O", 0.8749, 0.1527, 0.6603], ["O", 0.9842, 0.9841, 0.6589], ["Si", 0.1273, 0.9782, 0.6711], ["Si", 0.1576, 0.1811, 0.9478], ["O", 0.6913, 0.8488, 0.962], ["O", 0.4661, 0.2303, 0.699], ["Si", 0.7177, 0.9721, 0.9403], ["O", 0.6804, 0.6536, 0.7668], ["O", 0.82, 0.6409, 0.6599], ["O", 0.353, 0.6598, 0.6637], ["O", 0.5306, 0.1777, 0.9667], ["Si", 0.4366, 0.747, 0.733], ["Si", 0.7037, 0.9541, 0.7987], ["O", 0.414, 0.7211, 0.9007], ["Sc", 0.2463, 0.4129, 0.7469], ["Si", 0.8429, 0.9993, 0.6729], ["Si", 0.5402, 0.0788, 0.8206], ["Sc", 0.0353, 0.339, 0.6846], ["O", 0.3815, 0.8326, 0.9714], ["O", 0.4575, 0.3153, 0.863], ["O", 0.5621, 0.0417, 0.8536], ["O", 0.8626, 0.2439, 0.7482], ["O", 0.5772, 0.9546, 0.926], ["O", 0.1478, 0.0259, 0.7053], ["Si", 0.6967, 0.5339, 0.7492], ["Si", 0.3994, 0.5813, 0.8878], ["O", 0.9582, 0.8773, 0.9236], ["O", 0.1421, 0.832, 0.9546], ["O", 0.8299, 0.7659, 0.8344], ["O", 0.3889, 0.9786, 0.8067], ["O", 0.2921, 0.151, 0.9565], ["Sc", 0.5822, 0.0842, 0.895], ["O", 0.5388, 0.7265, 0.7091], ["O", 0.5052, 0.8938, 0.7503], ["O", 0.4875, 0.0499, 0.6603], ["O", 0.6604, 0.1612, 0.7062], ["O", 0.2344, 0.4536, 0.8971], ["O", 0.5936, 0.3684, 0.7505], ["O", 0.1288, 0.2827, 0.834], ["O", 0.3359, 0.2784, 0.7383], ["Sc", 0.1313, 0.654, 0.6951], ["O", 0.6587, 0.0777, 0.7982], ["O", 0.9149, 0.5532, 0.7059], ["O", 0.836, 0.9984, 0.7082], ["O", 0.2574, 0.121, 0.6575], ["O", 0.3717, 0.6276, 0.7582], ["Sc", 0.9567, 0.1223, 0.7476], ["O", 0.7904, 0.1278, 0.9596], ["Si", 0.9665, 0.004, 0.9052], ["Si", 0.8384, 0.2788, 0.9408], ["Sc", 0.337, 0.8091, 0.9292], ["O", 0.9988, 0.3393, 0.9311], ["O", 0.2002, 0.9958, 0.758], ["Sc", 0.9363, 0.45, 0.7457], ["O", 0.2098, 0.6182, 0.8245], ["O", 0.7073, 0.8711, 0.6589], ["O", 0.0486, 0.5032, 0.6609], ["O", 0.516, 0.5456, 0.661], ["O", 0.1214, 0.7918, 0.7277], ["O", 0.1526, 0.7781, 0.7897], ["O", 0.5707, 0.2391, 0.8199], ["Sc", 0.6539, 0.0992, 0.7468], ["Si", 0.5752, 0.1873, 0.6808], ["O", 0.5747, 0.8063, 0.8075], ["Si", 0.4403, 0.6022, 0.6827], ["Si", 0.8413, 0.6381, 0.6942], ["O", 0.0334, 0.4796, 0.8821], ["O", 0.3977, 0.0368, 0.9171], ["O", 0.8319, 0.0017, 0.8215], ["O", 0.3466, 0.4741, 0.7053]]}, "structure_after_r2scan": {"lattice_angstrom": [[9.567, 5.524, 0.0], [-9.567, 5.524, 0.0], [0.0, 0.0, 45.222]], "sites_fractional": [["Ga", 0.004, 0.5005, 0.622], ["Ga", 0.1651, 0.8326, 0.6199], ["Ga", 0.9975, 0.9998, 0.6156], ["Ga", 0.1691, 0.3329, 0.6203], ["Ga", 0.3361, 0.665, 0.6228], ["Ga", 0.3275, 0.1619, 0.6192], ["Ga", 0.5019, 0.5046, 0.6216], ["Ga", 0.668, 0.8344, 0.6195], ["Ga", 0.4999, 0.0052, 0.622], ["Ga", 0.6695, 0.3338, 0.6214], ["Ga", 0.8314, 0.6635, 0.6207], ["Ga", 0.8367, 0.167, 0.6195], ["N", 0.171, 0.669, 0.6076], ["N", 0.3312, 0.998, 0.6058], ["N", 0.1647, 0.1665, 0.6044], ["N", 0.3345, 0.5007, 0.6063], ["N", 0.4996, 0.836, 0.6079], ["N", 0.4982, 0.333, 0.6082], ["N", 0.6678, 0.6676, 0.606], ["N", 0.8328, 0.0008, 0.6043], ["N", 0.6697, 0.1666, 0.6065], ["N", 0.8366, 0.4992, 0.6068], ["N", 0.9978, 0.831, 0.6057], ["N", 0.002, 0.334, 0.6064], ["Ga", 0.1677, 0.6667, 0.5639], ["Ga", 0.3333, 0.9995, 0.563], ["Ga", 0.167, 0.1677, 0.562], ["Ga", 0.3337, 0.5005, 0.5635], ["Ga", 0.4993, 0.8338, 0.5641], ["Ga", 0.5, 0.3339, 0.564], ["Ga", 0.6669, 0.6667, 0.5632], ["Ga", 0.8326, 0.0003, 0.5619], ["Ga", 0.6669, 0.1665, 0.5635], ["Ga", 0.8341, 0.4996, 0.5637], ["Ga", 0.9995, 0.8319, 0.5626], ["Ga", 0.0004, 0.3337, 0.5634], ["N", 0.0, 0.5, 0.5489], ["N", 0.1667, 0.8333, 0.5489], ["N", 0.0, 0.0, 0.5489], ["N", 0.1667, 0.3333, 0.5489], ["N", 0.3333, 0.6667, 0.5489], ["N", 0.3333, 0.1667, 0.5489], ["N", 0.5, 0.5, 0.5489], ["N", 0.6667, 0.8333, 0.5489], ["N", 0.5, 0.0, 0.5489], ["N", 0.6667, 0.3333, 0.5489], ["N", 0.8333, 0.6667, 0.5489], ["N", 0.8333, 0.1667, 0.5489], ["Ga", 0.0, 0.5, 0.5056], ["Ga", 0.1667, 0.8333, 0.5056], ["Ga", 0.0, 0.0, 0.5056], ["Ga", 0.1667, 0.3333, 0.5056], ["Ga", 0.3333, 0.6667, 0.5056], ["Ga", 0.3333, 0.1667, 0.5056], ["Ga", 0.5, 0.5, 0.5056], ["Ga", 0.6667, 0.8333, 0.5056], ["Ga", 0.5, 0.0, 0.5056], ["Ga", 0.6667, 0.3333, 0.5056], ["Ga", 0.8333, 0.6667, 0.5056], ["Ga", 0.8333, 0.1667, 0.5056], ["N", 0.1667, 0.6667, 0.4914], ["N", 0.3333, 1.0, 0.4914], ["N", 0.1667, 0.1667, 0.4914], ["N", 0.3333, 0.5, 0.4914], ["N", 0.5, 0.8333, 0.4914], ["N", 0.5, 0.3333, 0.4914], ["N", 0.6667, 0.6667, 0.4914], ["N", 0.8333, 1.0, 0.4914], ["N", 0.6667, 0.1667, 0.4914], ["N", 0.8333, 0.5, 0.4914], ["N", 0.0, 0.8333, 0.4914], ["N", 1.0, 0.3333, 0.4914], ["Ga", 0.1667, 0.6667, 0.4481], ["Ga", 0.3333, 1.0, 0.4481], ["Ga", 0.1667, 0.1667, 0.4481], ["Ga", 0.3333, 0.5, 0.4481], ["Ga", 0.5, 0.8333, 0.4481], ["Ga", 0.5, 0.3333, 0.4481], ["Ga", 0.6667, 0.6667, 0.4481], ["Ga", 0.8333, 1.0, 0.4481], ["Ga", 0.6667, 0.1667, 0.4481], ["Ga", 0.8333, 0.5, 0.4481], ["Ga", 0.0, 0.8333, 0.4481], ["Ga", 1.0, 0.3333, 0.4481], ["N", 0.0, 0.5, 0.434], ["N", 0.1667, 0.8333, 0.434], ["N", 0.0, 0.0, 0.434], ["N", 0.1667, 0.3333, 0.434], ["N", 0.3333, 0.6667, 0.434], ["N", 0.3333, 0.1667, 0.434], ["N", 0.5, 0.5, 0.434], ["N", 0.6667, 0.8333, 0.434], ["N", 0.5, 0.0, 0.434], ["N", 0.6667, 0.3333, 0.434], ["N", 0.8333, 0.6667, 0.434], ["N", 0.8333, 0.1667, 0.434], ["Ga", 0.0, 0.5, 0.3907], ["Ga", 0.1667, 0.8333, 0.3907], ["Ga", 0.0, 0.0, 0.3907], ["Ga", 0.1667, 0.3333, 0.3907], ["Ga", 0.3333, 0.6667, 0.3907], ["Ga", 0.3333, 0.1667, 0.3907], ["Ga", 0.5, 0.5, 0.3907], ["Ga", 0.6667, 0.8333, 0.3907], ["Ga", 0.5, 0.0, 0.3907], ["Ga", 0.6667, 0.3333, 0.3907], ["Ga", 0.8333, 0.6667, 0.3907], ["Ga", 0.8333, 0.1667, 0.3907], ["N", 0.1667, 0.6667, 0.3766], ["N", 0.3333, 1.0, 0.3766], ["N", 0.1667, 0.1667, 0.3766], ["N", 0.3333, 0.5, 0.3766], ["N", 0.5, 0.8333, 0.3766], ["N", 0.5, 0.3333, 0.3766], ["N", 0.6667, 0.6667, 0.3766], ["N", 0.8333, 1.0, 0.3766], ["N", 0.6667, 0.1667, 0.3766], ["N", 0.8333, 0.5, 0.3766], ["N", 0.0, 0.8333, 0.3766], ["N", 1.0, 0.3333, 0.3766], ["H", 0.3333, 1.0, 0.354], ["H", 0.1667, 0.1667, 0.354], ["H", 0.3333, 0.5, 0.354], ["H", 0.5, 0.8333, 0.354], ["H", 0.6667, 0.6667, 0.354], ["H", 0.6667, 0.1667, 0.354], ["H", 0.8333, 0.5, 0.354], ["H", 0.0, 0.8333, 0.354], ["H", 1.0, 0.3333, 0.354], ["Ga", 0.9801, 0.4868, 0.9991], ["Ga", 0.1628, 0.8309, 0.9957], ["Ga", 0.0046, 0.0062, 0.0027], ["Ga", 0.1725, 0.3372, 0.9996], ["Ga", 0.3379, 0.6885, 0.9999], ["Ga", 0.334, 0.165, 0.0006], ["Ga", 0.4997, 0.5022, 0.006], ["Ga", 0.6701, 0.8355, 0.0019], ["Ga", 0.4913, 0.9917, 0.9982], ["Ga", 0.6679, 0.3201, 0.9958], ["Ga", 0.8378, 0.6666, 0.9986], ["Ga", 0.8302, 0.1587, 0.0019], ["N", 0.1548, 0.6594, 0.0116], ["N", 0.3276, 0.9958, 0.0132], ["N", 0.1755, 0.1742, 0.0161], ["N", 0.3355, 0.5123, 0.0127], ["N", 0.5085, 0.8366, 0.017], ["N", 0.5022, 0.3348, 0.0124], ["N", 0.6702, 0.6667, 0.0134], ["N", 0.836, 0.9995, 0.0162], ["N", 0.6633, 0.1583, 0.0142], ["N", 0.8235, 0.4966, 0.0149], ["N", 0.0014, 0.8358, 0.0136], ["N", 0.0004, 0.3301, 0.0127], ["Ga", 0.1639, 0.6659, 0.0561], ["Ga", 0.3322, 0.9983, 0.0566], ["Ga", 0.1681, 0.1676, 0.0581], ["Ga", 0.3322, 0.5022, 0.0574], ["Ga", 0.5014, 0.8346, 0.0585], ["Ga", 0.5011, 0.3319, 0.0572], ["Ga", 0.6694, 0.6684, 0.0576], ["Ga", 0.8336, 0.0003, 0.0584], ["Ga", 0.6653, 0.1652, 0.057], ["Ga", 0.8315, 0.4994, 0.0571], ["Ga", 0.0009, 0.8334, 0.0567], ["Ga", 0.0001, 0.3332, 0.0569], ["N", 0.0, 0.5, 0.0716], ["N", 0.1667, 0.8333, 0.0716], ["N", 0.0, 0.0, 0.0716], ["N", 0.1667, 0.3333, 0.0716], ["N", 0.3333, 0.6667, 0.0716], ["N", 0.3333, 0.1667, 0.0716], ["N", 0.5, 0.5, 0.0716], ["N", 0.6667, 0.8333, 0.0716], ["N", 0.5, 0.0, 0.0716], ["N", 0.6667, 0.3333, 0.0716], ["N", 0.8333, 0.6667, 0.0716], ["N", 0.8333, 0.1667, 0.0716], ["Ga", 0.0, 0.5, 0.1149], ["Ga", 0.1667, 0.8333, 0.1149], ["Ga", 0.0, 0.0, 0.1149], ["Ga", 0.1667, 0.3333, 0.1149], ["Ga", 0.3333, 0.6667, 0.1149], ["Ga", 0.3333, 0.1667, 0.1149], ["Ga", 0.5, 0.5, 0.1149], ["Ga", 0.6667, 0.8333, 0.1149], ["Ga", 0.5, 0.0, 0.1149], ["Ga", 0.6667, 0.3333, 0.1149], ["Ga", 0.8333, 0.6667, 0.1149], ["Ga", 0.8333, 0.1667, 0.1149], ["N", 0.1667, 0.6667, 0.129], ["N", 0.3333, 1.0, 0.129], ["N", 0.1667, 0.1667, 0.129], ["N", 0.3333, 0.5, 0.129], ["N", 0.5, 0.8333, 0.129], ["N", 0.5, 0.3333, 0.129], ["N", 0.6667, 0.6667, 0.129], ["N", 0.8333, 1.0, 0.129], ["N", 0.6667, 0.1667, 0.129], ["N", 0.8333, 0.5, 0.129], ["N", 0.0, 0.8333, 0.129], ["N", 1.0, 0.3333, 0.129], ["Ga", 0.1667, 0.6667, 0.1723], ["Ga", 0.3333, 1.0, 0.1723], ["Ga", 0.1667, 0.1667, 0.1723], ["Ga", 0.3333, 0.5, 0.1723], ["Ga", 0.5, 0.8333, 0.1723], ["Ga", 0.5, 0.3333, 0.1723], ["Ga", 0.6667, 0.6667, 0.1723], ["Ga", 0.8333, 1.0, 0.1723], ["Ga", 0.6667, 0.1667, 0.1723], ["Ga", 0.8333, 0.5, 0.1723], ["Ga", 0.0, 0.8333, 0.1723], ["Ga", 1.0, 0.3333, 0.1723], ["N", 0.0, 0.5, 0.1864], ["N", 0.1667, 0.8333, 0.1864], ["N", 0.0, 0.0, 0.1864], ["N", 0.1667, 0.3333, 0.1864], ["N", 0.3333, 0.6667, 0.1864], ["N", 0.3333, 0.1667, 0.1864], ["N", 0.5, 0.5, 0.1864], ["N", 0.6667, 0.8333, 0.1864], ["N", 0.5, 0.0, 0.1864], ["N", 0.6667, 0.3333, 0.1864], ["N", 0.8333, 0.6667, 0.1864], ["N", 0.8333, 0.1667, 0.1864], ["Ga", 0.0, 0.5, 0.2297], ["Ga", 0.1667, 0.8333, 0.2297], ["Ga", 0.0, 0.0, 0.2297], ["Ga", 0.1667, 0.3333, 0.2297], ["Ga", 0.3333, 0.6667, 0.2297], ["Ga", 0.3333, 0.1667, 0.2297], ["Ga", 0.5, 0.5, 0.2297], ["Ga", 0.6667, 0.8333, 0.2297], ["Ga", 0.5, 0.0, 0.2297], ["Ga", 0.6667, 0.3333, 0.2297], ["Ga", 0.8333, 0.6667, 0.2297], ["Ga", 0.8333, 0.1667, 0.2297], ["N", 0.1667, 0.6667, 0.2439], ["N", 0.3333, 1.0, 0.2439], ["N", 0.1667, 0.1667, 0.2439], ["N", 0.3333, 0.5, 0.2439], ["N", 0.5, 0.8333, 0.2439], ["N", 0.5, 0.3333, 0.2439], ["N", 0.6667, 0.6667, 0.2439], ["N", 0.8333, 1.0, 0.2439], ["N", 0.6667, 0.1667, 0.2439], ["N", 0.8333, 0.5, 0.2439], ["N", 0.0, 0.8333, 0.2439], ["N", 1.0, 0.3333, 0.2439], ["H", 0.3333, 1.0, 0.2664], ["H", 0.1667, 0.1667, 0.2664], ["H", 0.3333, 0.5, 0.2664], ["H", 0.5, 0.8333, 0.2664], ["H", 0.6667, 0.6667, 0.2664], ["H", 0.6667, 0.1667, 0.2664], ["H", 0.8333, 0.5, 0.2664], ["H", 0.0, 0.8333, 0.2664], ["H", 1.0, 0.3333, 0.2664], ["O", 0.7385, 0.2488, 0.9133], ["O", 0.8325, 0.0168, 0.9141], ["O", 0.0587, 0.9932, 0.8195], ["Si", 0.208, 0.2789, 0.8053], ["Sc", 0.3937, 0.6336, 0.8068], ["Si", 0.5501, 0.4163, 0.8905], ["O", 0.0454, 0.4998, 0.7815], ["O", 0.0984, 0.4811, 0.7198], ["Si", 0.0675, 0.9024, 0.7331], ["O", 0.0969, 0.2443, 0.7163], ["O", 0.9518, 0.9224, 0.7521], ["O", 0.3122, 0.4361, 0.793], ["Sc", 0.2697, 0.2625, 0.6939], ["Sc", 0.7755, 0.6135, 0.807], ["O", 0.502, 0.3146, 0.9201], ["O", 0.3146, 0.7595, 0.7159], ["O", 0.6725, 0.3203, 0.6611], ["Si", 0.4537, 0.235, 0.7357], ["O", 0.868, 0.6615, 0.9593], ["O", 0.5104, 0.5369, 0.8982], ["O", 0.583, 0.4742, 0.8171], ["O", 0.0214, 0.0703, 0.9653], ["O", 0.6942, 0.5797, 0.7151], ["O", 0.8303, 0.5463, 0.7662], ["Si", 0.1141, 0.4777, 0.914], ["O", 0.9479, 0.5882, 0.8277], ["O", 0.1819, 0.6068, 0.9362], ["Sc", 0.2068, 0.9826, 0.8013], ["Sc", 0.9101, 0.5676, 0.8738], ["Sc", 0.3027, 0.8837, 0.753], ["O", 0.1745, 0.3201, 0.6605], ["O", 0.1335, 0.8396, 0.6615], ["O", 0.3233, 0.2237, 0.8124], ["Si", 0.9918, 0.7605, 0.9365], ["O", 0.2181, 0.337, 0.9604], ["O", 0.8369, 0.3766, 0.9676], ["Si", 0.483, 0.3177, 0.8279], ["Si", 0.0816, 0.6211, 0.8053], ["Sc", 0.1602, 0.4518, 0.8522], ["O", 0.7121, 0.4796, 0.8828], ["O", 0.0053, 0.6863, 0.907], ["O", 0.1172, 0.147, 0.9131], ["Si", 0.9141, 0.9324, 0.8366], ["Si", 0.4351, 0.1704, 0.9383], ["Sc", 0.7589, 0.81, 0.7339], ["O", 0.4595, 0.1014, 0.7487], ["O", 0.9157, 0.7962, 0.7074], ["O", 0.7533, 0.9632, 0.7646], ["O", 0.9557, 0.9823, 0.8704], ["O", 0.1113, 0.2201, 0.7761], ["O", 0.3766, 0.5615, 0.8517], ["O", 0.8734, 0.1508, 0.6605], ["O", 0.9824, 0.9829, 0.6593], ["Si", 0.1258, 0.9768, 0.6713], ["Si", 0.1582, 0.1811, 0.9476], ["O", 0.6912, 0.85, 0.962], ["O", 0.4637, 0.2274, 0.6991], ["Si", 0.7184, 0.9727, 0.9399], ["O", 0.677, 0.6502, 0.7672], ["O", 0.8179, 0.6395, 0.6602], ["O", 0.3534, 0.6577, 0.6635], ["O", 0.5306, 0.1789, 0.9667], ["Si", 0.4336, 0.7446, 0.7329], ["Si", 0.6992, 0.9514, 0.7989], ["O", 0.4097, 0.7215, 0.8997], ["Sc", 0.2418, 0.4111, 0.7471], ["Si", 0.8408, 0.9971, 0.6732], ["Si", 0.5335, 0.0732, 0.8203], ["Sc", 0.0328, 0.3371, 0.6848], ["O", 0.3838, 0.8336, 0.9709], ["O", 0.4545, 0.315, 0.8636], ["O", 0.5531, 0.0336, 0.8535], ["O", 0.8596, 0.2401, 0.7484], ["O", 0.5783, 0.9543, 0.9254], ["O", 0.1446, 0.0222, 0.7056], ["Si", 0.6926, 0.53, 0.7495], ["Si", 0.3986, 0.5816, 0.8873], ["O", 0.9603, 0.8777, 0.9233], ["O", 0.1419, 0.8322, 0.9549], ["O", 0.8262, 0.7642, 0.8347], ["O", 0.3839, 0.9736, 0.8057], ["O", 0.2926, 0.1513, 0.9565], ["Sc", 0.5823, 0.0834, 0.8944], ["O", 0.5362, 0.7229, 0.7093], ["O", 0.5033, 0.8912, 0.7503], ["O", 0.4844, 0.0477, 0.6603], ["O", 0.659, 0.1593, 0.706], ["O", 0.2357, 0.4539, 0.8976], ["O", 0.5914, 0.3642, 0.7506], ["O", 0.1257, 0.2811, 0.8342], ["O", 0.3334, 0.2759, 0.7383], ["Sc", 0.1276, 0.6512, 0.6957], ["O", 0.6541, 0.0747, 0.7983], ["O", 0.9108, 0.5498, 0.7063], ["O", 0.8331, 0.9951, 0.7085], ["O", 0.2556, 0.1195, 0.6577], ["O", 0.3662, 0.6259, 0.7583], ["Sc", 0.9541, 0.1192, 0.7477], ["O", 0.7892, 0.1276, 0.9596], ["Si", 0.9681, 0.0042, 0.9049], ["Si", 0.8387, 0.2789, 0.9406], ["Sc", 0.3355, 0.8078, 0.9286], ["O", 0.9995, 0.3379, 0.9315], ["O", 0.1982, 0.9925, 0.7582], ["Sc", 0.9323, 0.4465, 0.7461], ["O", 0.2056, 0.616, 0.8248], ["O", 0.7056, 0.8691, 0.6589], ["O", 0.0459, 0.5018, 0.6612], ["O", 0.5108, 0.5378, 0.6615], ["O", 0.1184, 0.7874, 0.7284], ["O", 0.1427, 0.7737, 0.7906], ["O", 0.5639, 0.2332, 0.8207], ["Sc", 0.6509, 0.0968, 0.7466], ["Si", 0.5724, 0.1849, 0.6809], ["O", 0.5696, 0.8042, 0.8076], ["Si", 0.4377, 0.5986, 0.683], ["Si", 0.8372, 0.6345, 0.6946], ["O", 0.0333, 0.4791, 0.883], ["O", 0.3996, 0.0389, 0.917], ["O", 0.8247, 0.9994, 0.8225], ["O", 0.3417, 0.4724, 0.7057]]}, "definitions": "The barrier for holes is the channel's valence edge less the insulator's, and that for electrons is the insulator's conduction edge less the channel's. By our own rule, the glass's valence edge passes over one filled level for every 20 anions, which in oxides usually puts it 0.2 to 0.7 eV under the highest, and with nitrogen can put it further. Its conduction edge passes over up to as many empty levels that are spread over fewer than ten atoms.", "run_times": ["r²SCAN and HSE06 on the channel's crystal (4 atoms): 11 s on 16 vCPUs (Intel Xeon).", "melt, quench and vibrations of the glass with PET-MAD, 6 runs (112 atoms): 978 to 3,005 s each on 4 vCPUs (AMD EPYC, Intel Xeon).", "r²SCAN relaxation of the glass in the DFT code, 6 runs (112 atoms): 117 to 459 s each on 16 vCPUs (AMD EPYC).", "levels of the glass in the DFT code, once with HSE06 and twice with dielectric-dependent PBE0, 6 runs (112 atoms): 226 to 379 s each on 16 vCPUs (AMD EPYC, Intel Xeon).", "melt and quench of the insulator on the channel with PET-MAD, 10 runs (289 atoms): 1,068 to 1,931 s each on 16 vCPUs (AMD EPYC, Intel Xeon).", "r²SCAN relaxation of the stack in the DFT code, 10 runs (379 atoms): 428 to 923 s each on 16 vCPUs (AMD EPYC, Intel Xeon)."]}